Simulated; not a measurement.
{"material": "LuGe2", "structure_type": "space group Cmcm", "space_group": "Cmcm (63)", "method": "Plane-wave PAW DFT, on a perfect, fully ordered crystal. r²SCAN, PBEsol and RPBE each relaxed it at 0 K within its space group, and searched its primitive cell for a lower electronic or magnetic state. Each keeps its own lattice. The main method is r²SCAN, whose lattice and moments any further method takes, with no such search. Spin–orbit coupling is left out unless it's named. Each film or square line is a flawless single crystal at 295 K, with the bulk's bands, and with walls that are assumed to scatter every electron diffusely. Grain boundaries, liners, surface states and confinement are left out, so the narrowest widths only show that model's limit. It's solved in the relaxation-time approximation, in which each state takes the transport time of the nearest patch of the Fermi surface in the bulk's full Boltzmann solution for scattering by phonons. A mean is over 192 evenly spread orientations, as for long grains in series.", "lab_check": "This model passed its lab check on elemental metals' films. With diffuse faces the main method differed from 16 measured rises in resistivity of thin single-crystal films, of 6 elemental metals and nearly all from one laboratory, by 39% on average (12 too low), where our limit for passing is 50%, and gave about half of the one magnet's. It differed from 12 less certain values by a factor of 1.5 on average. An earlier study of this model missed a stricter limit on more films. Lines are unchecked. No compound has a firm check.", "conventional_cell_by_method": {"r²SCAN": {"a_A": 3.9479, "b_A": 15.8008, "c_A": 3.8399}, "PBEsol": {"a_A": 3.9572, "b_A": 15.2164, "c_A": 3.8367}, "RPBE": {"a_A": 4.0576, "b_A": 15.785, "c_A": 3.9185}}, "primitive_cell_in_r²SCAN": {"vectors_A": [[1.9739, -7.9004, 0.0], [1.9739, 7.9004, 0.0], [0.0, 0.0, 3.8399]], "fractional_sites": [["Lu", 0.8951, 0.1049, 0.25], ["Lu", 0.1049, 0.8951, 0.75], ["Ge", 0.5521, 0.4479, 0.25], ["Ge", 0.4479, 0.5521, 0.75], ["Ge", 0.2528, 0.7472, 0.25], ["Ge", 0.7472, 0.2528, 0.75]]}, "largest_difference_from_a_fuller_solution_on_the_Cartesian_axes_at_5_to_20_nm_percent": {"r²SCAN": 0.5, "PBEsol": 0.7, "RPBE": 0.8, "r²SCAN with spin–orbit coupling": 0.5}, "widths_nm": [2, 3, 4, 5, 7, 10, 15, 20, 30, 50], "mean_resistivity_uohm_cm": {"r²SCAN": {"bulk": 28.2, "film": [64.7, 53.3, 47.3, 43.5, 39.1, 35.7, 33.0, 31.7, 30.5, 29.5], "line": [106.0, 79.8, 66.8, 58.9, 49.8, 43.0, 37.7, 35.2, 32.7, 30.8]}, "PBEsol": {"bulk": 20.2, "film": [52.5, 42.6, 37.3, 34.0, 30.1, 27.1, 24.7, 23.5, 22.3, 21.4], "line": [90.0, 66.9, 55.2, 48.1, 39.9, 33.8, 29.0, 26.6, 24.4, 22.6]}, "RPBE": {"bulk": 26.3, "film": [60.9, 50.1, 44.4, 40.8, 36.6, 33.4, 30.9, 29.6, 28.4, 27.5], "line": [100.0, 75.4, 63.0, 55.5, 46.8, 40.3, 35.3, 32.9, 30.6, 28.8]}, "r²SCAN with spin–orbit coupling": {"bulk": 28.8, "film": [65.6, 54.1, 48.0, 44.2, 39.7, 36.3, 33.6, 32.3, 31.1, 30.1], "line": [107.0, 80.8, 67.7, 59.7, 50.5, 43.7, 38.4, 35.8, 33.3, 31.5]}}, "least_and_most_of_the_orientations_tried_in_r²SCAN_uohm_cm": {"film": {"5 nm": [22.0, 74.2], "10 nm": [19.1, 59.5], "20 nm": [17.7, 52.5]}, "line": {"5 nm": [32.6, 100.0], "10 nm": [24.4, 72.2], "20 nm": [20.1, 58.5]}}, "by_top_face_in_r²SCAN_uohm_cm": {"(001), with the current along [100]": {"film": {"5 nm": 40.3, "10 nm": 30.8, "20 nm": 26.1}, "line": {"5 nm": 47.9, "10 nm": 34.2, "20 nm": 27.7}}, "(001), with the current at right angles to [100]": {"film": {"5 nm": 72.6, "10 nm": 59.5, "20 nm": 52.5}, "line": {"5 nm": 99.1, "10 nm": 71.4, "20 nm": 58.0}}, "(100), with the current along [001]": {"film": {"5 nm": 26.8, "10 nm": 21.5, "20 nm": 18.8}, "line": {"5 nm": 33.3, "10 nm": 24.4, "20 nm": 20.1}}, "(100), with the current at right angles to [001]": {"film": {"5 nm": 69.6, "10 nm": 57.6, "20 nm": 51.5}, "line": {"5 nm": 99.1, "10 nm": 71.4, "20 nm": 58.0}}, "(010), with the current along [001]": {"film": {"5 nm": 22.0, "10 nm": 19.1, "20 nm": 17.7}, "line": {"5 nm": 33.3, "10 nm": 24.4, "20 nm": 20.1}}, "(010), with the current at right angles to [001]": {"film": {"5 nm": 28.6, "10 nm": 25.3, "20 nm": 23.7}, "line": {"5 nm": 47.9, "10 nm": 34.2, "20 nm": 27.7}}, "(110), with the current along [001]": {"film": {"5 nm": 26.8, "10 nm": 21.4, "20 nm": 18.8}, "line": {"5 nm": 33.4, "10 nm": 24.5, "20 nm": 20.2}}, "(110), with the current at right angles to [001]": {"film": {"5 nm": 68.0, "10 nm": 56.0, "20 nm": 50.0}, "line": {"5 nm": 95.5, "10 nm": 69.2, "20 nm": 56.3}}, "(101), with the current along [10-1]": {"film": {"5 nm": 28.5, "10 nm": 23.9, "20 nm": 21.5}, "line": {"5 nm": 33.9, "10 nm": 26.6, "20 nm": 22.9}}, "(101), with the current at right angles to [10-1]": {"film": {"5 nm": 74.2, "10 nm": 59.5, "20 nm": 52.4}, "line": {"5 nm": 100.0, "10 nm": 72.2, "20 nm": 58.5}}, "(011), with the current along [100]": {"film": {"5 nm": 40.1, "10 nm": 30.7, "20 nm": 26.1}, "line": {"5 nm": 48.2, "10 nm": 34.4, "20 nm": 27.8}}, "(011), with the current at right angles to [100]": {"film": {"5 nm": 71.4, "10 nm": 57.8, "20 nm": 50.8}, "line": {"5 nm": 95.8, "10 nm": 69.0, "20 nm": 56.0}}, "(111), with the current along [10-1]": {"film": {"5 nm": 28.4, "10 nm": 23.8, "20 nm": 21.5}, "line": {"5 nm": 33.9, "10 nm": 26.6, "20 nm": 22.9}}, "(111), with the current at right angles to [10-1]": {"film": {"5 nm": 72.1, "10 nm": 58.3, "20 nm": 51.4}, "line": {"5 nm": 98.2, "10 nm": 70.8, "20 nm": 57.4}}}, "mean_resistivity_of_a_10_nm_line": {"range_across_methods_as_percent_of_their_mean": 25.0, "over_copper's_in_the_same_functional": {"r²SCAN": 5.29, "PBEsol": 4.21, "RPBE": 4.65, "r²SCAN with spin–orbit coupling": 5.38}}, "mean_resistivity_of_a_5_nm_line": {"range_across_methods_as_percent_of_their_mean": 21.0, "over_copper's_in_the_same_functional": {"r²SCAN": 4.06, "PBEsol": 3.35, "RPBE": 3.59, "r²SCAN with spin–orbit coupling": 4.11}}, "run_times": ["r²SCAN relaxation of the crystal, with a search for lower electronic states, in the DFT code (6 atoms): 260 s on 32 vCPUs (AMD EPYC 9755).", "PBEsol relaxation of the crystal, with a search for lower electronic states, in the DFT code (6 atoms): 196 s on 32 vCPUs (Intel Xeon).", "RPBE relaxation of the crystal, with a search for lower electronic states, in the DFT code (6 atoms): 101 s on 32 vCPUs (AMD EPYC).", "r²SCAN phonons and phonon-limited resistivity, in the DFT code (6 atoms): 233 s on one H100.", "PBEsol phonons and phonon-limited resistivity, in the DFT code (6 atoms): 1,652 s on 32 vCPUs (Intel Xeon).", "RPBE phonons and phonon-limited resistivity, in the DFT code (6 atoms): 126 s on one H100.", "r²SCAN with spin–orbit coupling phonons and phonon-limited resistivity, in the DFT code (6 atoms): 1,168 s on one H100."]}